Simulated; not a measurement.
{"material": "amorphous Be₀.₉Mg₀.₁O₁ on 4H-SiC", "family": "amorphous insulators on GaN and silicon carbide", "design": {"channel": "4H-SiC", "host": "Be", "guest": "Mg", "share": 0.1, "nitrogen": 0}, "what": "band alignment of amorphous Be₀.₉Mg₀.₁O₁ on 4H-SiC(0001)", "method": "The line-up is the mean of 10 stacks in r²SCAN, and the insulator's edges are the median of 6 vibrating cells in dielectric-dependent PBE0. All were quenched with the learned potential PET-MAD. The channel's edges are HSE06's, with spin–orbit coupling. The code is our DFT code, but for the channel's lattice and spin–orbit shift and the permittivity, which are VASP's. The interfaces are abrupt, with no interlayer. A stack has a gap if r²SCAN gives it over 0.3 eV at its one k-point. The others are averaged in, and the barriers are unsound if they are the majority. The optical permittivity is from r²SCAN in VASP.", "check_against_measurements": {"summary": "Barriers for holes were compared with 18 photoemission values from three groups, mostly of simple oxides on GaN. A change of insulator within one group's values was 0.63 eV off, against 1.03 eV for predicting no change, but among the metal oxides alone it was hardly better than predicting no change. Barriers for electrons failed the same check (1.6 eV off, no better than no change), and oxynitrides, the interface's own dipole and the other properties are unchecked.", "properties": {"barrier for holes": {"bar": "missed, with an error in a change of 0.63 eV, where 0.5 was allowed and predicting no change gives 1.03", "least_change_taken_as_resolved": "0.65 eV"}}, "failed": {"barrier for electrons": "an error in a change of 1.63 eV, against a bar of 0.50 and 1.60 for predicting no change"}}, "known_limit": "Against 12 measured cases on GaN and SiC, ten of this method's conduction edges were within about 0.8 eV, as often high as low. MgO's was about 3 eV too low, and that of an oxide of Al and Ti 1.5 eV too high. So a change in the barrier for electrons between insulators was no better than predicting none.", "caveats": ["By our own rule, a cell is partly crystallised if its cations' strongest Bragg peak is over half a perfect crystal's. Glassy ones have 0.15 to 0.4 of it, and some lie between.", "The hybrid's gaps of these glasses can miss those of real films by about 2 eV either way. Silica's is 9.9 eV against a measured 8.9 (Afanas'ev and Stesmans, 2000), and MgO's barriers on GaN are 2.3 eV for holes and 0.1 for electrons, against a measured 1.2 and 2.8 (Supardan and colleagues, 2019)."], "percent_of_stacks_with_a_gap": 100.0, "channel_gap_ev": 3.137, "values": {"electron_barrier_ev": 2.084, "hole_barrier_ev": 2.696, "insulator_gap_ev": 7.917, "density_g_cm3": 2.426, "optical_permittivity": 2.646}, "standard_errors_of_sampling": {"electron_barrier_ev": 0.195, "hole_barrier_ev": 0.183, "insulator_gap_ev": 0.052, "density_g_cm3": 0.021, "optical_permittivity": 0.016}, "partly_crystallised_but_counted_with_the_rest": {"stacks": "0 of 10", "cells_of_the_glass": "0 of 6"}, "definitions": "The barrier for holes is the channel's valence edge less the insulator's, and that for electrons is the insulator's conduction edge less the channel's. By our own rule, the glass's valence edge passes over one filled level for every 20 anions, which in oxides usually puts it 0.2 to 0.7 eV under the highest, and with nitrogen can put it further. Its conduction edge passes over up to as many empty levels that are spread over fewer than ten atoms.", "run_times": ["r²SCAN and HSE06 on the channel's crystal in our DFT code (8 atoms): 8 s on 16 vCPUs (Intel Xeon).", "melt, quench and vibrations of the glass with PET-MAD, 6 runs (150 atoms): 2,165 to 2,335 s each on 4 vCPUs (Intel Xeon).", "r²SCAN relaxation of the glass in our DFT code, 6 runs (150 atoms): 106 to 310 s each on 16 vCPUs (AMD EPYC, Intel Xeon).", "levels of the glass in our DFT code, once with HSE06 and twice with dielectric-dependent PBE0, 6 runs (150 atoms): 158 to 509 s each on 16 vCPUs (AMD EPYC, Intel Xeon).", "melt and quench of the insulator on the channel with PET-MAD, 10 runs (320 atoms): 1,686 to 2,667 s each on 16 vCPUs (AMD EPYC).", "r²SCAN relaxation of the stack in our DFT code, 10 runs (416 atoms): 156 to 467 s each on 16 vCPUs (AMD EPYC, Intel Xeon)."]}